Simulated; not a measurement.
{"formula": "TiSe3", "space_group": "P2_1/m", "property": "Seebeck coefficient against doping and temperature", "of": {"carriers": "holes"}, "method": {"name": "Boltzmann equation at a constant relaxation time, on r²SCAN's bands with spin–orbit coupling and without rVV10", "program": "The DFT code and BoltzTraP2 26.3.1", "known_error": "In our tests on six undoped semimetals at 300 K, it had the wrong sign in four, and missed the measured coefficients by 9 to 177 μV/K. In later tests with the DFT code on ScAs and WSi₂, whose bands overlap by over 1 eV, it had the right signs, and missed their small coefficients by up to 7 μV/K. In our tests on 18 doped crystals with gaps under 1 eV in r²SCAN, it missed 76 measured coefficients by 24 μV/K in the median, and nine in ten by under 100. Our checks add no k-points between the lines that a note describes, so a value can occasionally be off by several times what they show, above all where many bands cross near an edge, as in a supercell."}, "notes": ["Each mass is that of one parabolic band with as many holes and the same conductivity or Seebeck coefficient. Those are of the holes alone, and count the undoped crystal's own among them.", "While one sign of carrier conducts, the coefficient depends on how the relaxation time changes with energy, and not on its length. The second set of values has scattering in proportion to the density of states, which in doped crystals missed measurements by more, nearly always falling short, and sometimes had the wrong sign.", "Doping only moves the Fermi level in the static crystal's bands, which is crude at 10²¹ per cm³. Phonon drag and polarons are left out, and whether the crystal can be so doped or so heated isn't calculated."], "caution": "Some of these results are doubtful; see the notes after them.", "values": {"net_doping_per_cm3": [1e+18, 1e+19, 1e+20, 1e+21], "seebeck_coefficient_microvolt_per_K": {"300 K": [-81, 189, 122, 46], "600 K": [-128, -99, 111, 80], "900 K": [-118, -110, -19, 104]}, "seebeck_coefficient_with_scattering_by_density_of_states_microvolt_per_K": {"300 K": [140, 203, 80, 34], "600 K": [29, 48, 113, 55], "900 K": [6, 12, 60, 70]}, "seebeck_coefficient_by_axis_microvolt_per_K": {"best conducting": {"300 K": [-202, 130, 111, 50], "600 K": [-226, -206, 20, 89], "900 K": [-222, -218, -156, 118]}, "second": {"300 K": [265, 274, 132, 36], "600 K": [148, 167, 208, 63], "900 K": [132, 139, 181, 72]}, "third": {"300 K": [-279, 17, 133, 25], "600 K": [-197, -180, 50, 60], "900 K": [-148, -142, -70, 90]}}, "conductivity_over_relaxation_time_1e18_per_ohm_m_s": {"300 K": [0.32, 0.49, 3.5, 29], "600 K": [3.2, 3.1, 4.0, 29], "900 K": [8.7, 8.6, 8.3, 28]}, "conductivity_over_relaxation_time_by_axis_1e18_per_ohm_m_s": {"best conducting": {"300 K": [0.66, 0.8, 5.2, 59], "600 K": [6.8, 6.4, 6.0, 58], "900 K": [18, 17, 14, 57]}, "second": {"300 K": [0.25, 0.64, 5.0, 26], "600 K": [2.5, 2.6, 5.7, 26], "900 K": [7.5, 7.7, 9.9, 25]}, "third": {"300 K": [0.043, 0.037, 0.18, 1.9], "600 K": [0.33, 0.31, 0.28, 1.8], "900 K": [0.76, 0.75, 0.65, 1.7]}}, "undoped_seebeck_coefficient_microvolt_per_K": {"300 K": -134, "600 K": -132, "900 K": -119}, "undoped_seebeck_coefficient_with_scattering_by_density_of_states_microvolt_per_K": {"300 K": 109, "600 K": 27, "900 K": 5}, "undoped_seebeck_coefficient_by_axis_microvolt_per_K": {"best conducting": {"300 K": -247, "600 K": -228, "900 K": -222}, "second": {"300 K": 245, "600 K": 145, "900 K": 131}, "third": {"300 K": -304, "600 K": -199, "900 K": -148}}, "undoped_conductivity_over_relaxation_time_1e18_per_ohm_m_s": {"300 K": 0.32, "600 K": 3.2, "900 K": 8.7}, "undoped_conductivity_over_relaxation_time_by_axis_1e18_per_ohm_m_s": {"best conducting": {"300 K": 0.7, "600 K": 6.8, "900 K": 18}, "second": {"300 K": 0.23, "600 K": 2.5, "900 K": 7.5}, "third": {"300 K": 0.047, "600 K": 0.33, "900 K": 0.76}}, "undoped_carriers_of_each_sign_per_cm3": {"300 K": 3.3e+18, "600 K": 3.7e+19, "900 K": 1.1e+20}, "fermi_level_below_the_valence_band_top_eV": {"300 K": [-0.05, -0.02, 0.06, 0.28], "600 K": [-0.03, -0.03, 0.03, 0.27], "900 K": [-0.02, -0.02, 0.02, 0.26]}, "conductivity_mass_in_electron_masses": {"300 K": [0.69, 0.7, 0.82, 0.97], "600 K": [0.86, 0.86, 0.9, 0.99], "900 K": [0.94, 0.94, 0.95, 1.0]}, "seebeck_mass_in_electron_masses": {"300 K": [0.97, 0.98, 1.0, 1.5], "600 K": [1.1, 1.1, 1.2, 1.4], "900 K": [1.3, 1.3, 1.3, 1.3]}, "highest_power_factor_over_relaxation_time_1e10_W_per_m_K2_s": {"300 K": 6.8, "600 K": 20, "900 K": 30}, "doping_at_that_power_factor_per_cm3": {"300 K": 7e+20, "600 K": 7e+20, "900 K": 9e+20}, "seebeck_coefficient_at_that_power_factor_microvolt_per_K": {"300 K": 58, "600 K": 101, "900 K": 107}, "with_a_coefficient_of_at_least_100_microvolt_per_K": {"highest_power_factor_over_relaxation_time_1e10_W_per_m_K2_s": {"300 K": 5.2}, "doping_at_that_power_factor_per_cm3": {"300 K": 7e+19}, "seebeck_coefficient_at_that_power_factor_microvolt_per_K": {"300 K": 143}}, "gap_of_these_bands_eV": 0.14}, "structure": {"cell": {"a": 5.328, "b": 3.551, "c": 9.28, "beta": 97.81}, "sites": [["Ti", "2e", 0.2144, 0.25, 0.3443], ["Se", "2e", 0.0465, 0.25, 0.8203], ["Se", "2e", 0.6132, 0.25, 0.8277], ["Se", "2e", 0.7371, 0.25, 0.4504]], "relaxed_in": "r²SCAN+rVV10", "starting_structure": "a calculated one from the Alexandria database"}, "ground_state": {"method": "r²SCAN+rVV10", "program": "dft", "energy_above_hull_meV_per_atom": 11, "magnetic_order": "none"}, "notes_on_the_results": {"notes": ["The undoped crystal's own electrons and holes change the coefficient by 10 μV/K or more up to 10¹⁹ per cm³ at 300 K, up to 10²⁰ at 600 K and up to 10²⁰ at 900 K, and the second set's often at heavier doping and lower temperature too. Those values, of which some even have their sign reversed, hang on the gap, and on giving electrons and holes the same relaxation time. r²SCAN usually makes a gap too narrow. HSE06 gives these bands a gap of 0.46 eV.", "The bands have a gap of 0.14 eV, against a gap of 0.18 eV without spin–orbit coupling. A narrow gap or an overlap can change much with the method, and these results with it.", "Within 0.3 eV of their top, the valence bands have maxima at Γ (one valley) and at Γ (one valley, 0.16 eV lower).", "The sums count the calculated bands' states within 1.2 eV of the band edges, with BoltzTraP2's limit on the Fermi function's argument (fd._FD_XMAX) set to 60. For the second set, our script finds the mean squared velocity at each energy in bins of 0.005 meV, on up to eight randomly shifted k-meshes.", "BoltzTraP2 interpolated the bands from 1,965 k-points that symmetry leaves distinct, and misses further points near the edges by about 3 meV. The crystal's lattice planes lie up to 9.2 Å apart, so each k-point near a band edge was put on a line of 16 across the zone, at right angles to those planes. As a check, the sums were repeated with lines of half as many, and with a Fourier series that is smoother from one line to the next, and on a coarser mesh of the interpolated bands, each time with other random shifts. That changes the given tables of Seebeck coefficients and conductivities by 1% or less, with a coefficient's size taken as at least 86 μV/K and at most 500.", "The undoped values hang on the gap, and the coefficient above all on the assumption that electrons and holes have the same relaxation time. At 300, 600 and 900 K the two sets disagree even in its sign, so the bands alone don't settle it.", "The values without an axis are for grains of all orientations side by side. In so low a symmetry the axes are the conductivity's principal ones, which are found anew at each doping and temperature. It can conduct under 5% as well along the third as it does at best, so the coefficient there is of little use, and a few carriers of the other sign can set it.", "The highest power factor is sought among the dopings of 10¹⁷ to 10²¹ per cm³ that give the coefficient the carriers' own sign, and leave the Fermi level within 0.5 eV of the gap. At 300 K its coefficient is under 100 μV/K in size, so the carriers' own conduction of heat would leave a poor thermoelectric.", "The remaining notes are on the crystal's structure and ground state.", "In r²SCAN+rVV10, a gap as narrow as this crystal's is often half the real one, or less."]}, "run_times": {"this_property": ["r²SCAN single point, 2 runs (8 atoms): 6 s (60 k-points) and 12 s (224 k-points) on 4 vCPUs (Intel Xeon 6975P-C).", "r²SCAN single point with band energies, 2 runs (8 atoms, 140 k-points): 11 s (bands at 190 k-points) and 15 s (bands at 28 k-points) on 4 vCPUs.", "r²SCAN+SOC single point with band energies, 4 runs (8 atoms, 120 k-points): from 18 s (bands at 68 k-points) to 45 s (bands at 111 k-points) on 16 vCPUs, summing to 2.4 min.", "r²SCAN+SOC single point with band energies, 6 runs (8 atoms, 120 k-points): from 92 s to 2.9 min (both of those: bands at 215 k-points) on 4 vCPUs (Intel Xeon), summing to 13 min.", "BoltzTraP2, band interpolation and Boltzmann transport, 2 runs (8 atoms, 9 bands, 1,965 irreducible k-points): 1.7 to 2.6 min each on 16 vCPUs (AMD EPYC).", "BoltzTraP2, band interpolation and Boltzmann transport, 2 runs (8 atoms, 9 bands): 74 s (1,163 irreducible k-points) and 78 s (1,965 irreducible k-points) on 4 vCPUs (Intel Xeon).", "BoltzTraP2, band interpolation and search for valleys (8 atoms, 9 bands, 682 irreducible k-points): 24 s on 4 vCPUs (AMD EPYC).", "Together these used 2.9 vCPU-hours."]}}